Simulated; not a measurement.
{"formula": "Sc4RhAgAu2", "space_group": "R-3m", "property": "plasma frequency and Fermi velocity", "method": {"name": "r²SCAN", "program": "The DFT code and BoltzTraP2 26.3.1", "known_error": "In our tests on 28 metals, its plasma frequencies missed the measured ones by 13% in the median and were mostly too high, most of all in the magnets Fe and FeSn, at 1.7 and 2.6 times the measured."}, "notes": ["BoltzTraP2 interpolated the bands from 1030 irreducible k-points. The sums over the Fermi surface are at 300 K, without spin–orbit coupling. The plasma frequency is Drude's, unscreened. All electrons are taken to have one mean free path λ, which isn't calculated. Correlations that make electrons heavier are left out."], "values": {"plasma_frequency_eV": 4.92, "rms_fermi_velocity_1e5_m_per_s": 4.99, "resistivity_times_mean_free_path_1e-16_ohm_m2": 10.9, "lowest_plasma_frequency_eV": 4.57, "highest_plasma_frequency_eV": 5.08, "resistivity_times_mean_free_path_along_best_axis_1e-16_ohm_m2": 10.2, "resistivity_times_mean_free_path_along_worst_axis_1e-16_ohm_m2": 12.5}, "structure": {"cell": {"a": 4.739, "c": 23.184}, "sites": [["Sc", "6c", 0, 0, 0.1196], ["Sc", "6c", 0, 0, 0.3705], ["Rh", "3a", 0, 0, 0], ["Ag", "3b", 0, 0, 0.5], ["Au", "6c", 0, 0, 0.2462]], "relaxed_in": "r²SCAN", "starting_structure": "a calculated one from the Alexandria database"}, "ground_state": {"method": "r²SCAN", "program": "dft", "energy_above_hull_meV_per_atom": 32, "magnetic_order": "none"}, "notes_on_the_results": {"notes": ["The plasma frequency is 5.08 eV in the ab plane and 4.57 along c, with a root mean square of 4.92. On their own k-mesh, these sums have 0.70 states per eV and atom at the Fermi level.", "The resistivity times λ is 10.2 × 10⁻¹⁶ Ω m² in the ab plane and 12.5 along c, with a harmonic mean of 10.9."]}, "run_times": {"this_property": ["r²SCAN single point with band energies, 2 runs (8 atoms, 338 k-points): 14 s (bands at 58 k-points) and 22 s (bands at 144 k-points) on 4 vCPUs (AMD EPYC).", "r²SCAN single point with band energies, 5 runs (8 atoms, 338 k-points): from 13 s (bands at 320 k-points) to 19 s (bands at 1,030 k-points) on 16 vCPUs (AMD EPYC), summing to 77 s.", "BoltzTraP2, band interpolation and Boltzmann transport, 4 runs (8 atoms, 6 bands): from 6 s (58 irreducible k-points) to 10 s (1,030 irreducible k-points) on 4 vCPUs (AMD EPYC), summing to 28 s.", "Together these used 25 vCPU-minutes."]}}